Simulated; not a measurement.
{"formula": "SrRh2Cu3", "space_group": "Cmcm", "property": "magnetic ground state among collinear orders", "method": {"name": "r²SCAN", "program": "dft", "known_error": "On metals with no moment on V to Ni or in an f shell in our tests, it told rightly whether a magnet has a net moment or is an antiferromagnet in 4 of 7, gave moments to 7 of 18 that have no magnetic order, and made weak magnets' moments several times too large. Its competing phases and elements may have used any of our builds. Put on one zero, their energies agreed within 0.13 meV per atom in nine of ten, but about one magnetic run in fifty ended in another state."}, "notes": ["The moments are spins alone, and a site's is that within a sphere whose radius is about 0.4 of its atom's shortest bond."], "caution": "Some of these results are doubtful; see the notes after them.", "values": {"magnetic_order": "antiferromagnetic", "kind_of_order_is_decided_in_this_method": true, "net_moment_μB_per_formula_unit": 0.0, "site_moments_μB": {"Rh": [0.41, -0.41]}, "list_of_orders": [{"order": "the ground state's order (spins opposed in all of the Rh–Rh pairs at 4.23 Å and all at 4.26 Å)", "energy_meV_per_magnetic_atom": -5.9}, {"order": "spins opposed in half of the Rh–Rh pairs at 4.23 Å and all at 4.26 Å", "energy_meV_per_magnetic_atom": -3.4}, {"order": "spins opposed in half of the Rh–Rh pairs at 4.23 Å and none at 4.26 Å", "energy_meV_per_magnetic_atom": -2.3}, {"order": "spins opposed in all of the Rh–Rh pairs at 4.23 Å and none at 4.26 Å", "energy_meV_per_magnetic_atom": -2.3}, {"order": "parallel spins", "energy_meV_per_magnetic_atom": 0}]}, "structure": {"cell": {"a": 9.832, "b": 8.352, "c": 5.098}, "sites": [["Sr", "4c", 0, 0.1858, 0.25], ["Rh", "8e", 0.2836, 0, 0], ["Cu", "4c", 0, 0.5673, 0.25], ["Cu", "8g", 0.1986, 0.762, 0.25]], "relaxed_in": "r²SCAN", "starting_structure": "a calculated one from the Alexandria database"}, "ground_state": {"method": "r²SCAN", "program": "dft", "energy_above_hull_meV_per_atom": 72}, "notes_on_the_results": {"notes": ["By their coarse meshes of k-points, the list's energies can be several meV off.", "The crystal lies 72 meV per atom above another structure of this formula, one from our own calculations in space group P6/mmm.", "Spins are parallel out to 2.55 Å, and opposed in all of the Rh–Rh pairs at 4.23 Å and in all at 4.26 Å. The spins form alternating (110) layers, 2.8 to 3.6 Å apart. DFT often gives a metal weak moments that the real one lacks, so this one's may not be real.", "This is the lowest state found from 18 collinear starts. The list's distances and energies, per Rh, are from rougher runs with fewer k-points, on the structure relaxed from parallel spins. With the two compared states relaxed and with the full k-points, this state lies 7.0 meV per Rh below parallel spins. The list leaves out further states, from −0.4 up.", "The ground state leaves out spin–orbit coupling, which is strong on Rh, and can change or remove the moments, and with them the order and any gap."]}}